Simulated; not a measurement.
{"formula": "K3PbCu2F9", "space_group": "P-3m1", "property": "magnetic ground state among collinear orders", "method": {"name": "r²SCAN", "program": "dft", "known_error": "On oxides and halides that come out as metals without a U in our tests, it told rightly whether a magnet has a net moment or is an antiferromagnet in 25 of 44, and gave moments to 32 of 38 that have no magnetic order. Its competing phases and elements may have used any of our builds. Put on one zero, their energies agreed within 0.13 meV per atom in nine of ten, but about one magnetic run in fifty ended in another state."}, "notes": ["The moments are spins alone, and a site's is that within a sphere whose radius is about 0.4 of its atom's shortest bond.", "A label such as F1 counts that element's sites, in the structure's order.", "The values with spin–orbit coupling rest on a further run, with no atom moved and the spins started along c. All the others leave it out.", "Without a U, r²SCAN can turn an insulating oxide or halide with moments into a metal.", "r²SCAN can give a metal moments that are too large, or that the real one lacks, and can choose the wrong order."], "caution": "Some of these results are doubtful; see the notes after them.", "structure": {"cell": {"a": 5.844, "c": 7.819}, "sites": [["K", "1a", 0, 0, 0], ["K", "2d", "1/3", "2/3", 0.276], ["Pb", "1b", 0, 0, 0.5], ["Cu", "2d", "1/3", "2/3", 0.8533], ["F", "3e", 0.5, 0, 0], ["F", "6i", 0.1733, 0.8267, 0.7057]], "relaxed_in": "r²SCAN", "starting_structure": "a calculated one from the Alexandria database"}, "values": {"magnetic_order": "ferromagnetic", "kind_of_order_is_decided_in_this_method": true, "net_moment_μB_per_formula_unit": 2.0, "magnetisation_T": 0.1, "site_moments_μB": {"Cu": 0.75, "F1": 0.08, "F2": 0.04}, "spin_polarisation_at_fermi_level_percent": -100, "whole_band_gap_of_the_insulating_spin_eV": 3.93, "with_spin_orbit": {"sizes_of_spin_moments_μB": {"Cu": 0.74}, "net_spin_moment_μB_per_formula_unit": 1.99}, "without_it_on_the_same_k_points": {"sizes_of_spin_moments_μB": {"Cu": 0.75}, "net_spin_moment_μB_per_formula_unit": 2.0}, "list_of_orders": [{"order": "parallel spins", "energy_meV_per_magnetic_atom": 0}, {"order": "spins opposed in none of the Cu–Cu pairs at 4.08 Å and all at 6.47 Å", "energy_meV_per_magnetic_atom": 10.2}, {"order": "spins opposed in 1/6 of the Cu–Cu pairs at 4.08 Å and 1/3 at 6.47 Å", "energy_meV_per_magnetic_atom": 24}, {"order": "spins opposed in 1/3 of the Cu–Cu pairs at 4.08 Å and 2/3 at 6.47 Å", "energy_meV_per_magnetic_atom": 36}, {"order": "spins opposed in all of the Cu–Cu pairs at 4.08 Å and none at 6.47 Å", "energy_meV_per_magnetic_atom": 158}]}, "ground_state": {"method": "r²SCAN", "program": "dft", "energy_above_hull_meV_per_atom": 71}, "notes_on_the_results": {"notes": ["By their coarse meshes of k-points, the list's energies can be several meV off.", "The polarisation is averaged over about 0.1 eV, and is negative since it favours the minority spin.", "The pairs that F bridges at over 140° are Cu–F–Cu at 4.08 Å (180°).", "This is the lowest state found from ten collinear starts. The list's distances and energies, per Cu, are from rougher runs with fewer k-points, on the structure relaxed from parallel spins. With the full k-points, and relaxed only where that promised a gain, the best other state lies 9.0 meV per Cu higher. The list leaves out further states, from +39 up.", "The Cu ions lie on a symmetry axis and, by a rough count from the net moment, may have their d level partly filled, and no run started from a Jahn–Teller distortion that alternates from ion to ion. So r²SCAN could have missed a gap that needs such a distortion, or an order of the orbitals or charges.", "It is a half-metal, with its gap in the majority spin."]}}